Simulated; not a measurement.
{"formula": "Li6Sr3Nb2O11", "space_group": "Pmma", "property": "band gap", "method": {"name": "HSE06, without phonons or spin–orbit coupling, but for the values that name the coupling", "program": "dft"}, "notes": ["Coordinates of k are in the reciprocal axes of the conventional cell."], "values": {"band_gap_eV": 5.2, "gap_type": "indirect", "valence_top_at": "Γ", "conduction_bottom_at": "zone-boundary point k = (0, 0, 0.5)", "least_direct_gap_eV": 5.28, "least_direct_gap_at": "Γ", "band_gap_with_spin_orbit_eV": 5.2}, "structure": {"cell": {"a": 10.56, "b": 8.325, "c": 5.815}, "sites": [["Li", "4g", 0, 0.3557, 0], ["Li", "4k", 0.25, 0.1459, 0.1498], ["Li", "4k", 0.25, 0.3153, 0.7808], ["Sr", "2e", 0.25, 0, 0.6176], ["Sr", "4h", 0, 0.2635, 0.5], ["Nb", "2a", 0, 0, 0], ["Nb", "2f", 0.25, 0.5, 0.2615], ["O", "2f", 0.25, 0.5, 0.9427], ["O", "4i", 0.1069, 0, 0.2815], ["O", "4j", 0.0604, 0.5, 0.2509], ["O", "4k", 0.25, 0.3012, 0.43], ["O", "8l", 0.1108, 0.1743, 0.8684]], "relaxed_in": "r²SCAN", "starting_structure": "a measured one from the Crystallography Open Database"}, "ground_state": {"method": "r²SCAN", "program": "dft", "energy_above_hull_meV_per_atom": 0, "band_gap_eV": 4.11, "magnetic_order": "none"}, "notes_on_the_results": {"notes": ["Spin–orbit coupling doesn't change the gap in r²SCAN on this structure, and so is taken not to change HSE06's."], "on_the_method": {"known_error": "In our tests on 35 oxides of early transition metals to which it gave over 4 eV, HSE06's gap was always wider than the measured one, mostly an edge of absorption, by 1.0 eV on average."}}, "run_times": {"this_property": ["HSE06 single point with band energies (44 atoms, 18 k-points, bands at 6 k-points): 51 s on 16 vCPUs (AMD EPYC).", "r²SCAN+SOC single point with band energies (44 atoms, 24 k-points, with a search for the band edges over many further k-points): 34 s on 16 vCPUs (AMD EPYC).", "Together these used 23 vCPU-minutes.", "Of these, the runs added for a study of the band edges with spin–orbit coupling (methods run: r²SCAN+SOC) used 9.1 vCPU-minutes.", "A calculation may also rest on runs that weren't added for it."]}}